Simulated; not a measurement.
{"material": "P6₃/mmc Ti₃AlC₂(0001) on Cmcm BaPd(010)", "family": "joints between two conductors", "design": {"substrate": "BaPd", "film": "Ti3AlC2", "fit": 1}, "method": "One abrupt interface between two stoichiometric slabs in vacuum, at 0 K, with the film strained to the substrate. Indices are on the axes of each space group's standard setting. Each crystal was relaxed beforehand in r²SCAN+rVV10 in VASP. The learned potential PET-MAD ranked its faces and endings, and with D3 chose the arrangement, and but for magnetic metals and some other magnets set the film's thinning and inner displacements and each slab's far face, which DFT holds as they are. r²SCAN+rVV10 in our DFT code (PAW, 480 eV, dipole correction) relaxed up to 6 Å on each side of the interface, and the same atoms of each slab alone, for up to three pairs of endings. The values are those of the pair with the highest work of separation less the cost of its two cuts, which is the potential's less what the bare slabs gain in DFT.", "check_against_measurements": {"summary": "The works were compared with published values for 30 pairs. The 6 pairs of solid elements, whose values rest on estimated surface energies, were 0.27 J/m² off (root mean square), but the 24 of a metal on a carbide, nitride or boride, mostly measured as liquid drops and then raised by 28% (the median by which the solid metals' calculated surface energies exceed their liquids' measured surface tensions), were 1.3 J/m² too high on average, and their differences hardly beat predicting none (1.15 against 1.26 J/m²). The work functions of 41 faces, nearly all of elements, were 0.31 eV off, and 0.11 eV too low on average. Works between other compounds, and the distance, are unchecked. About a fifth of the library was added after this comparison: most of its magnets, ordered alloys and semimetals, every crystal of over 24 atoms, and those with Pr, Nd or a noble gas.", "properties": {"work of separation": {"bar": "missed, with an error in a change of 1.18 J/m², against a bar of 0.45 and 1.44 for predicting no change", "least_change_taken_as_resolved": "1.45 J/m²"}, "contact potential": {"bar": "missed, with an error in a change of 0.41 eV, against a bar of 0.30 and 0.82 for predicting no change", "least_change_taken_as_resolved": "0.45 eV"}}}, "warnings": ["Nothing tests how far the two crystals would react in time, or whether this interface could be grown. Other faces, endings or oxygen contents can give very different values."], "caution": "Some of these results are doubtful; see the notes after them.", "substrate": {"formula": "BaPd", "space_group": "Cmcm", "lattice_lengths_A": [4.395, 11.812, 4.611], "face": "(010)", "cells_in_the_ending": 1, "outer_planes_before_relaxing": "Ba, Pd at 0.8 Å, Pd at 2.5 Å", "on_the_relaxed_bare_face": "each element's outermost atom lies at a depth of 0.0 Å for Ba and 1.0 Å for Pd", "bare_work_function_eV": 2.16}, "film": {"formula": "Ti3AlC2", "space_group": "P6_3/mmc", "lattice_lengths_A": [3.067, 3.067, 18.604], "face": "(0001)", "cells_in_the_ending": 1, "outer_planes_before_relaxing": "Ti, C at 1.1 Å, Ti at 2.4 Å", "on_the_relaxed_bare_face": "each element's outermost atom lies at a depth of 0.0 Å for Ti, 1.0 Å for C and 7.0 Å for Al", "note": "The lattice lengths are the unstrained crystal's, and the bare levels the strained film's.", "bare_work_function_eV": 4.82}, "fit": "15 cells of Ti₃AlC₂(0001) on 6 of BaPd(010), with [11-20] along [001], in 121.6 Å² and 228 atoms; the film is strained by +0.2% and −0.7% in the plane and +0.2% along its normal", "values": {"work_of_separation_J_per_m2": 1.78, "shortest_distance_across_A": 2.46, "contact_potential_eV": 2.66}, "standard_errors": {}, "definitions": {"work_of_separation_J_per_m2": "The energy to part the interface into two relaxed slabs, with the film still strained.", "shortest_distance_across_A": "The shortest distance between an atom of the substrate and one of the film.", "contact_potential_eV": "The film's work function less the substrate's, on the bare faces that join."}, "search": ["the learned potential PET-MAD, with D3's dispersion, relaxed 32 placings of 2 pairs of endings, and has a work of separation of 2.00 J/m² for this one", "BaPd ends, before relaxing and in one cell of its face, in Ba, Pd at 0.8 Å, Pd at 2.5 Å", "Ti₃AlC₂ ends, before relaxing and in one cell of its face, in Ti, C at 1.1 Å, Ti at 2.4 Å"], "other_endings": ["in the same DFT with Ti₃AlC₂ ending in Al, Ti at 2.3 Å, which ranks 0.38 J/m² behind: contact potential +2.21 eV and work of separation 1.42 J/m², with a bare work function of 4.38 eV for Ti₃AlC₂ and Al–Pd nearest across (its joined cell's furthest atom, of Pd, moved 2.88 Å; less sure, for a rearranged joined cell, the start of a reaction or of mixing and a slab that may have changed form)"], "bonding": "shortest distance across 2.46 Å (Ti–Pd, the film's atom first); contacts within 1.17 times their covalent radii and 0.7 Å of both atoms' shortest: Ti–Pd 14.0 per nm² at 2.46–3.12 Å, Ti–Ba 1.6 per nm² at 3.41–3.43 Å", "structure": {"cell_A": [[0.0, 9.222, 0.0], [-13.184, -4.611, 0.0], [0.0, 0.0, 43.2]], "symbols": "Ba Pd Pd Ba Ba Pd Pd Ba Ba Pd Pd Ba Ba Pd Pd Ba Ba Pd Pd Ba Ba Pd Pd Ba Ba Pd Pd Ba Ba Pd Pd Ba Ba Pd Pd Ba Ba Pd Pd Ba Ba Pd Pd Ba Ba Pd Pd Ba Al Ti C Ti C Ti Al Ti C Ti C Ti Al Ti C Ti C Ti Al Ti C Ti C Ti Al Ti C Ti C Ti Al Ti C Ti C Ti Al Ti C Ti C Ti Al Ti C Ti C Ti Al Ti C Ti C Ti Al Ti C Ti C Ti Al Ti C Ti C Ti Al Ti C Ti C Ti Al Ti C Ti C Ti Al Ti C Ti C Ti Al Ti C Ti C Ti Al Ti C Ti C Ti Al Ti C Ti C Ti Al Ti C Ti C Ti Al Ti C Ti C Ti Al Ti C Ti C Ti Al Ti C Ti C Ti Al Ti C Ti C Ti Al Ti C Ti C Ti Al Ti C Ti C Ti Al Ti C Ti C Ti Al Ti C Ti C Ti Al Ti C Ti C Ti Al Ti C Ti C Ti Al Ti C Ti C Ti Al Ti C Ti C Ti", "substrate_atoms": 48, "positions_from_the_learned_potential_A": [[-6.59, 1.16, 7.32], [-8.79, 3.47, 8.3], [-8.79, 1.16, 9.8], [-6.59, 3.46, 10.64], [-8.78, 1.17, 13.45], [-6.6, 3.49, 13.97], [-7.29, 1.72, 17.49], [-4.41, 3.44, 16.46], [-6.59, 5.77, 7.32], [-8.79, -1.14, 8.3], [-8.79, 5.77, 9.8], [-6.59, -1.15, 10.64], [-8.78, 5.78, 13.09], [-6.58, -1.18, 13.89], [-6.54, 5.67, 17.5], [-4.48, -1.18, 16.49], [-2.2, 1.16, 7.32], [-4.4, 3.47, 8.3], [-4.39, 1.16, 9.8], [-2.2, 3.46, 10.64], [-4.36, 1.15, 13.23], [-2.18, 3.46, 13.96], [-2.46, 1.19, 17.52], [-13.02, -1.13, 16.47], [-2.2, 5.77, 7.32], [-4.4, -1.14, 8.3], [-4.39, 5.77, 9.8], [-2.2, 8.07, 10.64], [-4.38, 5.75, 13.27], [-2.22, 8.04, 13.94], [-1.96, 5.7, 17.55], [-0.02, 8.01, 16.47], [-10.99, -3.45, 7.32], [-0.0, 3.47, 8.3], [-13.18, -3.45, 9.8], [-10.99, -1.15, 10.64], [-0.01, 1.15, 13.29], [-10.95, -1.21, 13.92], [-11.18, -3.51, 17.52], [-8.67, -1.38, 16.42], [-10.99, 1.16, 7.32], [-0.0, 8.08, 8.3], [-13.18, 1.16, 9.8], [-10.99, 3.46, 10.64], [-0.03, 5.74, 13.21], [-11.05, 3.46, 13.86], [-10.09, 1.16, 17.54], [-8.95, 3.86, 16.32], [-7.09, 2.55, 35.88], [-8.87, 2.54, 33.64], [-7.99, 1.0, 32.55], [-7.11, 2.54, 31.27], [-8.87, 2.54, 29.98], [-7.99, 1.01, 28.89], [-7.11, 2.54, 26.61], [-7.99, 1.0, 24.32], [-8.87, 2.54, 23.26], [-7.11, 2.54, 21.95], [-7.98, 1.0, 20.69], [-8.86, 2.49, 19.6], [-9.73, 4.08, 35.88], [-11.5, 4.08, 33.64], [-10.63, 2.54, 32.55], [-9.75, 4.08, 31.27], [-11.51, 4.08, 29.98], [-10.63, 2.54, 28.89], [-9.75, 4.08, 26.61], [-10.63, 2.54, 24.32], [-11.5, 4.07, 23.25], [-9.74, 4.07, 21.95], [-10.62, 2.52, 20.67], [-11.48, 4.07, 19.61], [-7.09, -0.53, 35.88], [-8.87, -0.53, 33.64], [-7.99, -2.07, 32.55], [-7.11, -0.53, 31.27], [-8.87, -0.53, 29.98], [-7.99, -2.07, 28.89], [-7.11, -0.53, 26.61], [-7.99, -2.08, 24.32], [-8.87, -0.54, 23.26], [-7.11, -0.54, 21.96], [-8.0, -2.07, 20.64], [-8.87, -0.49, 19.62], [-9.73, 1.01, 35.88], [-11.5, 1.01, 33.64], [-10.63, -0.53, 32.55], [-9.75, 1.01, 31.27], [-11.51, 1.01, 29.98], [-10.63, -0.53, 28.89], [-9.75, 1.0, 26.61], [-10.63, -0.54, 24.32], [-11.51, 1.0, 23.26], [-9.75, 1.0, 21.98], [-10.62, -0.52, 20.68], [-11.53, 1.01, 19.6], [-12.37, 2.55, 35.88], [-0.96, 7.15, 33.64], [-0.08, 5.62, 32.55], [-12.38, 2.54, 31.27], [-0.96, 7.15, 29.98], [-0.08, 5.62, 28.89], [-12.39, 2.54, 26.61], [-0.08, 5.61, 24.32], [-0.96, 7.15, 23.26], [-12.39, 2.54, 21.96], [-0.11, 5.61, 20.69], [-0.98, 7.12, 19.63], [-7.09, 5.62, 35.88], [-8.87, 5.62, 33.64], [-7.99, 4.08, 32.55], [-7.11, 5.62, 31.27], [-8.87, 5.62, 29.98], [-7.99, 4.08, 28.89], [-7.11, 5.61, 26.61], [-7.99, 4.07, 24.32], [-8.87, 5.61, 23.25], [-7.12, 5.6, 21.95], [-8.0, 4.07, 20.62], [-8.88, 5.63, 19.57], [-9.73, -2.06, 35.88], [-11.5, -2.07, 33.64], [-10.63, -3.61, 32.55], [-9.75, -2.07, 31.27], [-11.51, -2.07, 29.98], [-10.63, -3.6, 28.89], [-9.75, -2.07, 26.61], [-10.63, -3.61, 24.32], [-11.51, -2.07, 23.25], [-9.74, -2.07, 21.96], [-10.62, -3.61, 20.69], [-11.48, -2.06, 19.62], [-12.37, -0.53, 35.88], [-0.96, 4.08, 33.64], [-0.08, 2.54, 32.55], [-12.38, -0.53, 31.27], [-0.96, 4.08, 29.98], [-0.08, 2.54, 28.89], [-12.39, -0.53, 26.61], [-0.08, 2.54, 24.32], [-0.96, 4.07, 23.26], [-12.39, -0.54, 21.96], [-0.08, 2.54, 20.65], [-0.99, 4.1, 19.62], [-1.82, 5.62, 35.88], [-3.59, 5.62, 33.64], [-2.71, 4.08, 32.55], [-1.84, 5.62, 31.27], [-3.59, 5.62, 29.98], [-2.72, 4.08, 28.89], [-1.84, 5.61, 26.61], [-2.72, 4.07, 24.32], [-3.6, 5.61, 23.26], [-1.86, 5.61, 21.97], [-2.73, 4.08, 20.67], [-3.62, 5.62, 19.58], [-12.37, -3.6, 35.88], [-0.96, 1.01, 33.64], [-0.08, 8.69, 32.55], [-12.38, -3.6, 31.27], [-0.96, 1.01, 29.98], [-0.08, 8.69, 28.89], [-12.39, -3.61, 26.61], [-0.08, 8.68, 24.32], [-0.96, 1.0, 23.26], [-12.39, -3.61, 21.95], [-0.07, 8.68, 20.65], [-0.94, 1.0, 19.59], [-1.82, 2.55, 35.88], [-3.59, 2.54, 33.64], [-2.71, 1.0, 32.55], [-1.84, 2.54, 31.27], [-3.59, 2.54, 29.98], [-2.72, 1.01, 28.89], [-1.84, 2.54, 26.61], [-2.72, 1.0, 24.32], [-3.6, 2.54, 23.26], [-1.83, 2.54, 21.97], [-2.69, 1.0, 20.71], [-3.56, 2.5, 19.63], [-4.46, 4.08, 35.88], [-6.23, 4.08, 33.64], [-5.35, 2.54, 32.55], [-4.47, 4.08, 31.27], [-6.23, 4.08, 29.98], [-5.35, 2.54, 28.89], [-4.48, 4.08, 26.61], [-5.36, 2.54, 24.32], [-6.24, 4.07, 23.25], [-4.48, 4.07, 21.95], [-5.35, 2.53, 20.65], [-6.25, 4.06, 19.57], [-1.82, -0.53, 35.88], [-3.59, -0.53, 33.64], [-2.71, 7.15, 32.55], [-1.84, -0.53, 31.27], [-3.59, -0.53, 29.98], [-2.72, 7.15, 28.89], [-1.84, -0.53, 26.61], [-2.72, 7.15, 24.32], [-3.6, -0.54, 23.26], [-1.83, -0.54, 21.97], [-2.73, 7.14, 20.68], [-3.56, -0.51, 19.62], [-4.46, 1.01, 35.88], [-6.23, 1.01, 33.64], [-5.35, -0.53, 32.55], [-4.47, 1.01, 31.27], [-6.23, 1.01, 29.98], [-5.35, -0.53, 28.89], [-4.48, 1.0, 26.61], [-5.36, -0.54, 24.32], [-6.23, 1.0, 23.25], [-4.47, 0.99, 21.96], [-5.33, -0.55, 20.67], [-6.2, 0.98, 19.6], [-4.46, 7.16, 35.88], [-6.23, -2.07, 33.64], [-5.35, 5.62, 32.55], [-4.47, 7.15, 31.27], [-6.23, -2.07, 29.98], [-5.35, 5.62, 28.89], [-4.48, 7.15, 26.61], [-5.36, 5.61, 24.32], [-6.23, -2.08, 23.25], [-4.48, 7.14, 21.96], [-5.37, 5.59, 20.67], [-6.23, -2.08, 19.61]], "relaxed_positions_A": [[-6.59, 1.16, 7.32], [-8.79, 3.47, 8.3], [-8.79, 1.16, 9.8], [-6.59, 3.46, 10.64], [-8.79, 1.17, 13.4], [-6.61, 3.52, 13.92], [-7.24, 1.79, 17.56], [-4.42, 3.47, 16.45], [-6.59, 5.77, 7.32], [-8.79, -1.14, 8.3], [-8.79, 5.77, 9.8], [-6.59, -1.15, 10.64], [-8.79, 5.77, 13.05], [-6.57, -1.19, 13.84], [-6.7, 5.63, 17.59], [-4.5, -1.22, 16.46], [-2.2, 1.16, 7.32], [-4.4, 3.47, 8.3], [-4.39, 1.16, 9.8], [-2.2, 3.46, 10.64], [-4.4, 1.17, 13.22], [-2.18, 3.48, 13.92], [-2.6, 1.09, 17.64], [-13.03, -1.14, 16.47], [-2.2, 5.77, 7.32], [-4.4, -1.14, 8.3], [-4.39, 5.77, 9.8], [-2.2, 8.07, 10.64], [-4.38, 5.75, 13.19], [-2.23, 8.06, 13.9], [-1.92, 5.66, 17.65], [-0.09, 8.08, 16.46], [-10.99, -3.45, 7.32], [-0.0, 3.47, 8.3], [-13.18, -3.45, 9.8], [-10.99, -1.15, 10.64], [-0.04, 1.17, 13.21], [-10.96, -1.21, 13.89], [-11.24, -3.51, 17.58], [-8.67, -1.41, 16.36], [-10.99, 1.16, 7.32], [-0.0, 8.08, 8.3], [-13.18, 1.16, 9.8], [-10.99, 3.46, 10.64], [-0.0, 5.76, 13.18], [-11.07, 3.5, 13.84], [-9.98, 0.99, 17.62], [-9.0, 3.82, 16.31], [-7.08, 2.55, 35.93], [-8.86, 2.55, 33.69], [-7.98, 1.01, 32.6], [-7.1, 2.55, 31.32], [-8.86, 2.55, 30.03], [-7.98, 1.01, 28.94], [-7.11, 2.54, 26.66], [-7.99, 1.0, 24.38], [-8.86, 2.54, 23.29], [-7.1, 2.54, 22.01], [-7.98, 1.0, 20.73], [-8.86, 2.5, 19.63], [-9.72, 4.09, 35.93], [-11.49, 4.08, 33.69], [-10.62, 2.55, 32.6], [-9.74, 4.08, 31.32], [-11.5, 4.08, 30.03], [-10.62, 2.55, 28.94], [-9.74, 4.08, 26.66], [-10.62, 2.54, 24.38], [-11.5, 4.08, 23.29], [-9.74, 4.08, 22.01], [-10.62, 2.53, 20.71], [-11.47, 4.1, 19.65], [-7.08, -0.52, 35.93], [-8.86, -0.53, 33.69], [-7.98, -2.07, 32.6], [-7.1, -0.53, 31.32], [-8.86, -0.53, 30.03], [-7.98, -2.06, 28.94], [-7.11, -0.53, 26.66], [-7.99, -2.07, 24.38], [-8.86, -0.54, 23.3], [-7.1, -0.54, 22.01], [-7.99, -2.07, 20.68], [-8.89, -0.49, 19.66], [-9.72, 1.01, 35.93], [-11.49, 1.01, 33.69], [-10.62, -0.53, 32.6], [-9.74, 1.01, 31.32], [-11.5, 1.01, 30.03], [-10.62, -0.53, 28.94], [-9.74, 1.01, 26.66], [-10.62, -0.53, 24.38], [-11.5, 1.0, 23.3], [-9.74, 1.01, 22.03], [-10.62, -0.52, 20.72], [-11.5, 1.01, 19.65], [-12.36, 2.55, 35.93], [-0.95, 7.16, 33.69], [-0.07, 5.62, 32.6], [-12.38, 2.55, 31.32], [-0.95, 7.16, 30.03], [-0.07, 5.62, 28.94], [-12.38, 2.54, 26.66], [-0.08, 5.61, 24.38], [-0.95, 7.15, 23.3], [-12.38, 2.54, 22.01], [-0.09, 5.61, 20.72], [-0.99, 7.11, 19.67], [-7.08, 5.62, 35.93], [-8.86, 5.62, 33.69], [-7.98, 4.08, 32.6], [-7.1, 5.62, 31.32], [-8.86, 5.62, 30.03], [-7.98, 4.08, 28.94], [-7.11, 5.62, 26.66], [-7.99, 4.08, 24.38], [-8.86, 5.61, 23.29], [-7.11, 5.61, 22.01], [-7.99, 4.08, 20.67], [-8.87, 5.63, 19.61], [-9.72, -2.06, 35.93], [-11.49, -2.06, 33.69], [-10.62, -3.6, 32.6], [-9.74, -2.06, 31.32], [-11.5, -2.06, 30.03], [-10.62, -3.6, 28.94], [-9.74, -2.07, 26.66], [-10.62, -3.61, 24.38], [-11.5, -2.07, 23.29], [-9.74, -2.07, 22.02], [-10.61, -3.6, 20.74], [-11.47, -2.07, 19.66], [-12.36, -0.52, 35.93], [-0.95, 4.08, 33.69], [-0.07, 2.55, 32.6], [-12.38, -0.53, 31.32], [-0.95, 4.08, 30.03], [-0.07, 2.55, 28.94], [-12.38, -0.53, 26.66], [-0.08, 2.54, 24.38], [-0.95, 4.08, 23.3], [-12.38, -0.53, 22.01], [-0.07, 2.54, 20.67], [-0.99, 4.12, 19.66], [-1.81, 5.62, 35.93], [-3.58, 5.62, 33.69], [-2.71, 4.08, 32.6], [-1.83, 5.62, 31.32], [-3.59, 5.62, 30.03], [-2.71, 4.08, 28.94], [-1.83, 5.62, 26.66], [-2.71, 4.08, 24.38], [-3.59, 5.61, 23.3], [-1.84, 5.61, 22.03], [-2.72, 4.08, 20.72], [-3.6, 5.61, 19.64], [-12.36, -3.6, 35.93], [-0.95, 1.01, 33.69], [-0.07, 8.69, 32.6], [-12.38, -3.6, 31.32], [-0.95, 1.01, 30.03], [-0.07, 8.69, 28.94], [-12.38, -3.6, 26.66], [-0.08, 8.69, 24.38], [-0.95, 1.0, 23.3], [-12.38, -3.61, 22.01], [-0.07, 8.69, 20.66], [-0.96, 1.01, 19.63], [-1.81, 2.55, 35.93], [-3.58, 2.55, 33.69], [-2.71, 1.01, 32.6], [-1.83, 2.55, 31.32], [-3.59, 2.55, 30.03], [-2.71, 1.01, 28.94], [-1.83, 2.54, 26.66], [-2.71, 1.0, 24.38], [-3.59, 2.54, 23.3], [-1.82, 2.54, 22.02], [-2.7, 1.0, 20.76], [-3.56, 2.51, 19.67], [-4.45, 4.09, 35.93], [-6.22, 4.08, 33.69], [-5.34, 2.55, 32.6], [-4.47, 4.08, 31.32], [-6.22, 4.08, 30.03], [-5.35, 2.55, 28.94], [-4.47, 4.08, 26.66], [-5.35, 2.54, 24.38], [-6.23, 4.07, 23.29], [-4.47, 4.07, 22.01], [-5.34, 2.53, 20.69], [-6.24, 4.07, 19.62], [-1.81, -0.52, 35.93], [-3.58, -0.53, 33.69], [-2.71, 7.16, 32.6], [-1.83, -0.53, 31.32], [-3.59, -0.53, 30.03], [-2.71, 7.16, 28.94], [-1.83, -0.53, 26.66], [-2.71, 7.15, 24.38], [-3.59, -0.54, 23.3], [-1.82, -0.54, 22.02], [-2.72, 7.14, 20.72], [-3.55, -0.52, 19.67], [-4.45, 1.01, 35.93], [-6.22, 1.01, 33.69], [-5.34, -0.53, 32.6], [-4.47, 1.01, 31.32], [-6.22, 1.01, 30.03], [-5.35, -0.53, 28.94], [-4.47, 1.01, 26.66], [-5.35, -0.53, 24.38], [-6.23, 1.0, 23.3], [-4.47, 1.0, 22.02], [-5.33, -0.54, 20.69], [-6.22, 1.0, 19.65], [-4.45, 7.16, 35.93], [-6.22, -2.06, 33.69], [-5.34, 5.62, 32.6], [-4.47, 7.16, 31.32], [-6.22, -2.06, 30.03], [-5.35, 5.62, 28.94], [-4.47, 7.16, 26.66], [-5.35, 5.61, 24.38], [-6.23, -2.07, 23.29], [-4.47, 7.15, 22.01], [-5.36, 5.6, 20.72], [-6.22, -2.1, 19.65]], "largest_force_eV_per_A": 0.071}, "notes_on_the_results": {"warnings": ["The joined cell has rearranged, moving an atom of Pd in BaPd by 2.2 Å, and another search could end elsewhere.", "The crystals have begun to react or mix, and the values include that. These atoms have lost at least half of their shortest bonds to their own crystal, and are bonded to the other: 6 Pd of BaPd (from Pd to Ti)."]}, "run_times": ["structure search with the learned potential PET-MAD and D3 (228 atoms): 519 s on 16 vCPUs (AMD EPYC).", "r²SCAN+rVV10 relaxation of a slab in our DFT code, 4 runs (180 to 228 atoms): 103 to 2,143 s each on 16 vCPUs (AMD EPYC, Intel Xeon).", "r²SCAN+rVV10 single point of a slab in our DFT code, 2 runs (228 atoms): 321 to 596 s each on 60 vCPUs (AMD EPYC, Intel Xeon).", "r²SCAN+rVV10 relaxation of a slab in our DFT code (48 atoms): 62 s on 16 vCPUs (AMD EPYC).", "r²SCAN+rVV10 single point of a slab in our DFT code (48 atoms): 268 s on 16 vCPUs (AMD EPYC).", "r²SCAN+rVV10 single point of a slab in our DFT code, 2 runs (180 atoms): 106 to 298 s each on 16 vCPUs (AMD EPYC)."]}